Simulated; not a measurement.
{"formula": "AgBiBr4", "space_group": "P2/m", "property": "refractive index and optical absorption", "method": {"name": "r²SCAN with spin–orbit coupling, by independent particles, with the shift that would give HSE06's gap without the coupling, and without excitons, local fields or phonons", "program": "dft", "known_error": "In our tests it missed 15 measured gaps of compounds of Tl, Pb or Bi by 0.4 eV on average, mostly too low, and eight refractive indices were 4% too high."}, "notes": ["Each transition is smeared by 0.1 eV, which limits how well an onset is placed.", "Local fields would lower the index and the absorption most for light polarised perpendicular to its layers. In our tests on four layered semiconductors, that index less the one within the layers was 0.2 to 0.6 too high, so a large birefringence may be half the real one, and a small one many times too small or of the wrong sign.", "The remaining notes are on the crystal's structure and ground state.", "r²SCAN+rVV10 puts Cu's and Ag's filled d levels too high, so such a compound's gap is typically 1 to 2 eV too narrow, and can close.", "With spin–orbit coupling a gap in r²SCAN+rVV10 is usually too narrow, so it needn't be nearer the real one than the gap without."], "caution": "Some of these results are doubtful; see the notes after them.", "structure": {"cell": {"a": 6.743, "b": 4.128, "c": 7.175, "beta": 111.14}, "sites": [["Ag", "1a", 0, 0, 0], ["Bi", "1f", 0, 0.5, 0.5], ["Br", "2m", 0.2732, 0, 0.7449], ["Br", "2n", 0.2419, 0.5, 0.2474]], "relaxed_in": "r²SCAN+rVV10", "starting_structure": "a calculated one from the Alexandria database"}, "values": {"refractive_index_at_long_wavelengths": 2.3, "electronic_permittivity": 5.3, "refractive_index_at_589_nm": 2.51, "refractive_index_at_589_nm_by_polarisation": {"at 39° from a": 2.41, "along b": 2.5, "at 18° from c": 2.61}, "birefringence_at_long_wavelengths": 0.115, "birefringence_at_589_nm": 0.203, "abbe_number": null, "onset_of_direct_absorption_at_1_per_μm_eV": 1.93, "onset_above_band_gap_eV": 0.07, "onset_of_direct_absorption_at_10_per_μm_eV": 3.02, "direct_absorption_at_589_nm_per_μm": 1.7, "efficiency_of_an_ideal_solar_cell_0.5_μm_thick_by_direct_absorption_percent": 21.8}, "ground_state": {"method": "r²SCAN+rVV10", "program": "dft", "energy_above_hull_meV_per_atom": 16, "magnetic_order": "none"}, "notes_on_the_results": {"notes": ["Every transition is moved up by 0.71 eV, which without the coupling would make the least direct gap 2.48 eV, as in HSE06. The coupling narrows r²SCAN's least direct gap by 0.60 eV, to 1.17 eV, which the shift makes 1.88 eV. It narrows r²SCAN's band gap by 0.56 eV, and the same change turns the 2.42 eV in HSE06 into 1.86 eV.", "The absorption at 589 nm is rough: near that height above the edge, a sum on this k-mesh without the coupling is up to 30% off the converged absorption. The absorption that is given below without the coupling is the converged one.", "Some polarisation reaches 1 per μm at 1.89 eV, and at 2.36 eV all of them do, a spread of 0.47 eV. The first polarisation lies at 16° from c and the last at 32° from a, 85° apart.", "Up to 9 eV, the mean ε₂, smoothed by 0.1 eV, has peaks of 6.0 at 4.7 eV and 5.9 at 6.5 eV.", "Light of 589 nm lies above the direct gap, so the index there is the real part of a complex one, which we haven't tested and which can change fast with the wavelength. The mean index rises by 0.1115 from 656 to 486 nm, for an Abbe number of 13.5, which doesn't count, since the crystal absorbs at or near those wavelengths.", "Sunlight (AM1.5G) offers 18.0 mA/cm² above the band gap of 1.86 eV, of which a film 500 nm thick on a mirror, with no reflection at its front, absorbs 15.2. With only the radiative loss of a perfect absorber with that gap, a film's efficiency would be 21.8%.", "Without the coupling, by the same functional and shift, absorption would reach 1 per μm at 3.05 eV, which is 0.63 eV above its band gap of 2.42 eV; the index at 589 nm would be 2.35; a film's efficiency would be 6.3%."]}, "run_times": {"this_property": ["r²SCAN single point, 2 runs (6 atoms): 7 s (54 k-points) and 24 s (210 k-points) on 4 vCPUs (Intel Xeon).", "r²SCAN single point with band energies, 2 runs (6 atoms, 54 k-points): 11 s (bands at 38 k-points) and 16 s (bands at 121 k-points) on 4 vCPUs (Intel Xeon).", "HSE06 single point with band energies (6 atoms, 54 k-points, bands at 7 k-points): 11 s on 16 vCPUs (Intel Xeon).", "r²SCAN+SOC single point with band energies (6 atoms, 54 k-points, with a search for the band edges over many further k-points): 4 s on 16 vCPUs (AMD EPYC).", "r²SCAN+SOC single point with independent-particle optics (6 atoms, 96 k-points, 2,592-point k-mesh for the optics, 130 bands): 4.1 min on 16 vCPUs (Intel Xeon).", "r²SCAN single point with independent-particle optics (6 atoms, 96 k-points, 2,592-point k-mesh for the optics, 65 bands): 66 s on 16 vCPUs (Intel Xeon).", "r²SCAN single point with independent-particle optics (6 atoms, 96 k-points, 48-point k-mesh for the optics, 65 bands, k·p interpolation between the k-points): 78 s on 4 vCPUs (Intel Xeon).", "Together these used 96 vCPU-minutes."]}}